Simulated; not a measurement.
{"material": "amorphous SiO₂/largely crystalline HfO₂ with an oxide layer of 50% Nb and 50% Tl", "family": "dipole layers between amorphous silica and largely crystalline hafnia", "design": {"dopant": "Nb", "codopant": "Tl", "share": 50}, "added_cations_1e14_per_cm2": {"Nb": 3.63, "Tl": 3.63}, "method": "Learned potentials made this structure. NEP89 quenched the two films, and PET-MAD relaxed them, and then, with every mass set to 25 u, melted the middle of the stack at 5000 K, held it at 3200 K for 4.5 ps, cooled it to 1400 K in 9 ps and then to 100 K, and relaxed it. r²SCAN at 500 eV (PAW, Γ point, dipole correction) then relaxed it for up to 12 steps, towards 0.12 eV/Å. Atoms tagged 0 stayed where the potentials put them, and those tagged 2 moved as one body. The undoped stacks' and crystalline oxides' values were calculated beforehand in the DFT code, with the same PAW files. A threshold shift is the vacuum step of a blank, which is the same stack with a layer of HfO₂, less this stack's.", "check_against_measurements": "This method missed its check: for six elements, differences between mean shifts were 0.32 V off, where 0.25 was allowed and predicting no change gives 0.44. That supports a large change's direction, and not its size. The other quantities are unchecked. No measured shift was compared for Nb. No measured shift was compared for Tl.", "limits": "There is no silicon channel, gate metal or fixed charge, and the layer was put at the interface by hand. The potentials have no explicit long-range electrostatics. PET-MAD's energies favour large dipoles more than r²SCAN's do, so it probably exaggerates differences between layers. The slab's free faces can set its gap. The melt's height is fixed by an assumed volume for each oxide, which the added thickness mostly repeats.", "note": "This is one small glass. Its step scatters from glass to glass by 0.6 to 1.2 V, depending on the layer, so only the mean of many is a prediction. A state's shares are as the DFT code divides it among the atoms, and another division would give other shares.", "zero_of_the_shifts": "The blank only adds HfO₂ to HfO₂, which should shift nothing, yet its vacuum step lies 0.26 ± 0.05 V from that of the stack with no layer, for an unknown cause. So the zero of these shifts is unsure by about that much, and those from the blank were mostly more negative than the measured ones.", "threshold_shift_of_all_cells_V": {"mean": -0.577, "standard_error": 0.077, "cells": 125, "mean_from_the_stack_with_no_layer": -0.313}, "r2SCAN": {"vacuum_step_hafnia_less_silica_eV": -1.165, "slab_gap_eV": 3.253, "highest_filled_state_shares": {"O": 0.88, "Si": 0.04, "Hf": 0.0, "Tl": 0.08, "Nb": 0.0}, "lowest_empty_state_shares": {"O": 0.32, "Si": 0.0, "Hf": 0.06, "Tl": 0.01, "Nb": 0.62}, "threshold_shift_V": -0.186, "largest_force_left_eV_per_angstrom": 0.101, "dopants": {"Nb": {"effective_coordination_number": 4.64, "oxygen_bond_angstrom": 1.933, "share_of_its_oxygens_on_Si": 0.11, "share_of_its_oxygens_on_Hf": 0.78}, "Tl": {"effective_coordination_number": 3.06, "oxygen_bond_angstrom": 2.561, "share_of_its_oxygens_on_Si": 0.38, "share_of_its_oxygens_on_Hf": 0.46}}, "Si_O_Si_bridges": 46, "oxygens_on_one_Si": 4, "O_O_bonds": 0}, "structure_from_the_learned_potentials": {"cell_angstrom": [10.5, 10.5, 29.0], "elements": "O O O O Si O O Si O Si O Si O O O O O Si Si O O Si Si Si O Si O O O Si O O O Si Si O O O Si O Si O O Si O Si O O Si O O O O O Si O O O O O O Si O Si Si O O O Si O O Si O O Hf O O O O O Hf O Hf Hf O O O Hf Hf O Hf Hf O O Hf Hf O O O O O O O O O Hf O O Hf Hf O O O O O O O Hf O O O Hf Hf Hf O Hf Hf O O O Hf O O O Hf O O O Hf O Hf O Hf O Tl O Tl Nb O Nb O O O O O Nb Tl O O O O Tl O Nb", "tags": "11101010110011101010101001111111010100000111000000000001100111001111000111221212221211212222211111112212122121221211212111211122221221122111212211111111111111111111", "positions_angstrom": [[2.197, 5.805, 11.525], [7.783, 8.165, 9.622], [7.184, 0.774, 16.5], [5.884, 2.443, 5.399], [0.526, 2.66, 11.122], [0.564, 1.267, 5.314], [5.722, 2.907, 10.727], [8.22, 1.629, 8.199], [8.916, 5.888, 9.224], [2.798, 6.072, 10.03], [4.979, 0.571, 7.165], [3.121, 4.092, 7.582], [7.55, 1.616, 12.157], [0.551, 9.362, 9.735], [0.852, 8.158, 12.024], [8.508, 2.124, 5.16], [9.498, 10.127, 11.764], [9.2, 8.319, 5.776], [1.581, 8.468, 8.866], [8.0, 7.351, 5.17], [5.458, 0.587, 9.86], [5.835, 0.018, 8.418], [8.947, 0.915, 12.662], [1.862, 1.843, 8.676], [3.276, 1.653, 5.53], [4.313, 8.047, 8.834], [8.232, 2.077, 9.741], [3.161, 4.849, 9.042], [9.923, 6.036, 11.795], [0.915, 6.555, 12.267], [8.008, 4.22, 11.166], [1.574, 6.941, 9.415], [7.012, 6.582, 7.447], [9.292, 5.093, 10.577], [3.934, 6.487, 6.069], [3.076, 9.07, 9.113], [9.583, 1.3, 7.396], [5.411, 6.386, 5.375], [4.66, 1.943, 6.349], [0.157, 7.94, 5.127], [6.974, 6.236, 5.846], [2.509, 1.144, 14.226], [3.26, 1.967, 9.565], [7.343, 2.731, 10.957], [1.915, 0.639, 7.585], [9.534, 1.0, 5.793], [1.792, 3.168, 7.714], [2.84, 7.321, 5.21], [8.152, 7.243, 8.408], [7.395, 0.229, 8.011], [2.162, 9.77, 5.324], [4.149, 7.168, 7.511], [7.429, 4.682, 5.528], [3.195, 5.057, 6.294], [1.643, 8.293, 5.707], [4.026, 1.241, 11.972], [4.18, 6.989, 10.094], [9.048, 9.944, 5.525], [7.467, 2.858, 7.441], [9.995, 2.118, 12.257], [1.885, 2.683, 12.037], [2.535, 1.261, 12.632], [4.41, 3.12, 7.438], [1.981, 0.748, 5.939], [4.56, 1.746, 10.527], [0.718, 1.706, 9.807], [5.593, 8.936, 8.562], [0.039, 4.035, 10.443], [7.337, 3.072, 5.833], [9.196, 7.953, 7.379], [1.437, 8.235, 7.304], [0.491, 9.582, 11.35], [8.96, 9.058, 17.968], [0.496, 8.767, 20.231], [2.156, 0.605, 23.445], [0.404, 7.004, 23.869], [7.825, 0.86, 19.626], [2.16, 9.852, 21.861], [7.458, 8.783, 20.206], [5.657, 9.859, 21.857], [9.156, 0.607, 23.443], [5.657, 7.332, 22.058], [9.284, 9.844, 19.771], [5.656, 0.609, 23.441], [0.455, 5.925, 19.726], [5.428, 9.928, 14.207], [5.656, 2.082, 22.051], [8.663, 5.094, 16.776], [7.408, 8.446, 22.341], [7.407, 4.564, 23.814], [5.656, 5.859, 23.446], [0.408, 3.192, 22.343], [3.908, 4.563, 23.818], [0.362, 3.381, 20.251], [7.318, 7.779, 17.798], [0.457, 2.204, 18.544], [4.781, 8.143, 16.319], [7.29, 6.359, 16.28], [3.59, 6.012, 19.446], [2.056, 3.533, 18.231], [0.407, 4.562, 23.814], [9.157, 7.327, 22.048], [0.642, 0.398, 16.012], [7.41, 7.006, 23.868], [5.77, 9.248, 18.245], [7.408, 3.196, 22.34], [2.157, 7.325, 22.055], [3.945, 0.703, 19.849], [3.906, 8.444, 22.345], [9.291, 4.851, 19.825], [7.407, 9.814, 23.816], [0.405, 9.811, 23.812], [7.307, 3.978, 19.992], [2.157, 2.075, 22.053], [0.369, 0.726, 19.851], [2.123, 1.085, 18.058], [3.905, 7.005, 23.873], [5.445, 4.834, 19.58], [9.158, 2.078, 22.053], [2.343, 8.819, 15.139], [3.897, 3.437, 20.205], [2.052, 4.842, 19.773], [3.906, 3.195, 22.343], [3.971, 7.68, 18.267], [5.85, 1.644, 18.555], [2.178, 10.025, 19.7], [2.156, 5.855, 23.446], [5.656, 4.61, 21.859], [3.906, 1.755, 23.869], [3.908, 9.813, 23.818], [3.858, 2.227, 18.445], [7.406, 1.756, 23.866], [9.154, 9.855, 21.858], [4.182, 0.627, 16.536], [5.952, 10.424, 19.819], [9.158, 4.604, 21.857], [0.407, 1.753, 23.872], [3.738, 8.616, 20.113], [9.147, 10.114, 16.101], [2.526, 9.172, 17.837], [9.156, 5.858, 23.44], [9.384, 3.621, 18.191], [0.408, 8.441, 22.34], [2.159, 4.604, 21.862], [7.414, 8.063, 11.815], [9.394, 1.202, 17.537], [5.101, 5.196, 15.741], [1.08, 7.065, 15.663], [10.421, 5.576, 16.029], [2.394, 10.334, 16.164], [5.82, 6.629, 18.654], [7.441, 3.481, 16.572], [4.934, 3.938, 17.908], [1.282, 6.392, 13.838], [7.423, 8.895, 15.986], [7.585, 2.041, 17.797], [0.623, 2.746, 14.822], [10.274, 8.366, 15.763], [1.648, 0.067, 11.925], [8.554, 6.184, 18.481], [8.978, 0.498, 14.207], [3.899, 8.446, 13.046], [2.422, 6.736, 16.919], [5.662, 9.784, 15.946]]}, "structure_after_r2SCAN": {"cell_angstrom": [10.5, 10.5, 29.0], "elements": "O O O O Si O O Si O Si O Si O O O O O Si Si O O Si Si Si O Si O O O Si O O O Si Si O O O Si O Si O O Si O Si O O Si O O O O O Si O O O O O O Si O Si Si O O O Si O O Si O O Hf O O O O O Hf O Hf Hf O O O Hf Hf O Hf Hf O O Hf Hf O O O O O O O O O Hf O O Hf Hf O O O O O O O Hf O O O Hf Hf Hf O Hf Hf O O O Hf O O O Hf O O O Hf O Hf O Hf O Tl O Tl Nb O Nb O O O O O Nb Tl O O O O Tl O Nb", "tags": "11101010110011101010101001111111010100000111000000000001100111001111000111221212221211212222211111112212122121221211212111211122221221122111212211111111111111111111", "positions_angstrom": [[2.144, 5.842, 11.499], [7.775, 8.126, 9.649], [6.849, 1.061, 16.138], [5.884, 2.443, 5.399], [0.469, 2.74, 11.026], [0.564, 1.267, 5.314], [5.687, 3.014, 10.56], [8.22, 1.629, 8.199], [8.943, 5.906, 9.122], [2.781, 6.093, 10.014], [4.979, 0.571, 7.165], [3.121, 4.092, 7.582], [7.446, 1.726, 12.022], [0.553, 9.437, 9.65], [0.799, 8.25, 11.927], [8.508, 2.124, 5.16], [9.48, 10.255, 11.615], [9.2, 8.319, 5.776], [1.594, 8.505, 8.85], [8.0, 7.351, 5.17], [5.458, 0.62, 9.854], [5.835, 0.018, 8.418], [8.854, 1.028, 12.473], [1.862, 1.843, 8.676], [3.276, 1.653, 5.53], [4.32, 8.047, 8.834], [8.254, 2.145, 9.709], [3.143, 4.86, 9.038], [9.878, 6.103, 11.714], [0.858, 6.651, 12.172], [7.963, 4.321, 11.078], [1.568, 6.981, 9.411], [7.012, 6.582, 7.447], [9.27, 5.16, 10.499], [3.934, 6.487, 6.069], [3.094, 9.085, 9.099], [9.583, 1.3, 7.396], [5.411, 6.386, 5.375], [4.66, 1.943, 6.349], [0.157, 7.94, 5.127], [6.974, 6.236, 5.846], [2.341, 1.335, 14.095], [3.249, 1.966, 9.535], [7.293, 2.846, 10.839], [1.915, 0.639, 7.585], [9.534, 1.0, 5.793], [1.792, 3.168, 7.714], [2.84, 7.321, 5.21], [8.152, 7.243, 8.408], [7.395, 0.229, 8.011], [2.162, 9.77, 5.324], [4.149, 7.168, 7.511], [7.429, 4.682, 5.528], [3.195, 5.057, 6.294], [1.643, 8.293, 5.707], [4.01, 1.432, 11.943], [4.17, 6.992, 10.091], [9.048, 9.944, 5.525], [7.467, 2.858, 7.441], [9.916, 2.24, 12.158], [1.823, 2.799, 11.93], [2.489, 1.382, 12.507], [4.41, 3.12, 7.438], [1.981, 0.748, 5.939], [4.562, 1.809, 10.474], [0.674, 1.74, 9.759], [5.603, 8.938, 8.579], [0.004, 4.107, 10.335], [7.337, 3.072, 5.833], [9.196, 7.953, 7.379], [1.437, 8.235, 7.304], [0.477, 9.684, 11.257], [8.53, 9.322, 17.678], [0.117, 9.193, 19.854], [1.778, 1.07, 23.077], [0.025, 7.468, 23.501], [7.438, 1.261, 19.268], [1.781, 10.316, 21.493], [7.069, 9.24, 19.896], [5.279, 10.324, 21.489], [8.777, 1.071, 23.075], [5.278, 7.796, 21.69], [8.891, 10.256, 19.409], [5.278, 1.073, 23.073], [0.069, 6.31, 19.272], [5.0, 10.182, 13.895], [5.278, 2.546, 21.683], [8.273, 5.372, 16.374], [7.029, 8.91, 21.973], [7.029, 5.028, 23.446], [5.278, 6.323, 23.078], [0.03, 3.656, 21.975], [3.529, 5.027, 23.45], [-0.0, 3.805, 19.874], [6.921, 8.046, 17.342], [0.09, 2.576, 18.199], [4.487, 8.42, 15.996], [6.917, 6.628, 15.824], [3.263, 6.413, 19.214], [1.688, 3.902, 17.858], [0.028, 5.026, 23.446], [8.779, 7.792, 21.68], [0.315, 0.66, 15.689], [7.031, 7.47, 23.5], [5.432, 9.582, 17.883], [7.029, 3.66, 21.972], [1.778, 7.789, 21.687], [3.57, 1.108, 19.487], [3.527, 8.908, 21.977], [8.916, 5.218, 19.44], [7.028, 10.278, 23.448], [0.027, 10.275, 23.444], [6.941, 4.374, 19.685], [1.778, 2.539, 21.685], [0.018, 1.145, 19.526], [1.754, 1.443, 17.676], [3.526, 7.469, 23.505], [5.072, 5.208, 19.243], [8.779, 2.542, 21.685], [1.982, 9.03, 14.884], [3.518, 3.833, 19.834], [1.678, 5.254, 19.378], [3.528, 3.659, 21.975], [3.634, 8.03, 17.976], [5.489, 2.017, 18.171], [1.805, 10.422, 19.34], [1.778, 6.319, 23.078], [5.278, 5.074, 21.491], [3.527, 2.219, 23.501], [3.529, 10.277, 23.45], [3.488, 2.596, 18.087], [7.027, 2.22, 23.498], [8.776, 10.319, 21.49], [3.87, 0.908, 16.261], [5.565, 10.788, 19.443], [8.779, 5.069, 21.489], [0.028, 2.217, 23.504], [3.42, 9.049, 19.776], [8.857, 10.334, 15.854], [2.185, 9.498, 17.532], [8.778, 6.322, 23.072], [8.968, 3.918, 17.83], [0.029, 8.905, 21.972], [1.78, 5.068, 21.494], [7.264, 8.232, 11.82], [9.054, 1.455, 17.257], [4.808, 5.256, 15.337], [0.78, 7.3, 15.49], [10.084, 5.801, 15.72], [2.065, 10.616, 15.833], [5.463, 6.961, 18.29], [7.07, 3.759, 16.16], [4.561, 4.315, 17.552], [1.174, 6.508, 13.751], [7.09, 9.196, 15.596], [7.231, 2.336, 17.42], [0.512, 3.144, 14.584], [9.958, 8.581, 15.579], [1.646, 0.16, 11.815], [8.143, 6.481, 18.053], [8.739, 0.609, 13.987], [3.876, 8.033, 13.354], [2.083, 6.991, 16.772], [5.328, 10.121, 15.621]]}, "run_times": ["melt and quench of 2 cells with the learned potential PET-MAD, 64 runs (164 atoms): 2,164 to 11,485 s each on 4 vCPUs (AMD EPYC, Intel Xeon).", "r²SCAN relaxation, 126 runs (164 atoms): 118 to 1,470 s each on 16 vCPUs (AMD EPYC, Intel Xeon).", "HSE06 single point, 4 runs (164 atoms): 446 to 1,003 s each on 16 vCPUs (AMD EPYC, Intel Xeon)."]}